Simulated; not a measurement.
{"material": "amorphous Cu₅₉Zr₄₁", "nominal_atomic_percent": {"Cu": 59.0, "Zr": 41.0}, "how_its_cells_were_made": "The learned potential PET-MAD-S 1.6 cooled 6 melts of about 100 atoms (starting temperature 1800 to 1900 K) at 14 to 15 K/ps, with its pressure corrected to DFT's, to 45% of their starting temperature, and then to 300 K in a few ps. VASP, in r²SCAN at one k-point, without spin, then relaxed each glass's atoms and volume at 0 K. So fast a quench leaves more disorder than a real glass has, and the composition may really crystallise or unmix.", "cell": "Number 3 of 6. One cell's values scatter about the glass's.", "atoms_in_the_cell": {"Cu": 58, "Zr": 40}, "structure": {"method": "A learned potential's quench, relaxed in r²SCAN by VASP.", "cubic_cell_side_angstrom": 11.69, "positions_angstrom": {"Cu": [[2.23, 2.67, 0.77], [10.04, 4.31, 4.73], [6.62, 4.73, 5.22], [11.22, 1.46, 6.61], [5.63, 10.09, 3.2], [6.4, 11.37, 9.99], [4.52, 10.07, 8.61], [2.6, 11.69, 0.91], [10.52, 7.46, 2.38], [2.11, 5.63, 9.37], [1.14, 7.79, 3.48], [10.14, 1.96, 3.77], [1.28, 5.52, 7.08], [3.95, 2.41, 7.63], [5.62, 2.85, 3.18], [10.34, 9.72, 0.81], [0.4, 0.61, 4.47], [6.89, 9.59, 8.04], [7.06, 10.97, 1.05], [2.14, 10.07, 7.84], [5.35, 8.3, 9.89], [6.07, 2.29, 5.52], [8.65, 4.05, 8.72], [5.01, 0.45, 2.1], [0.77, 11.19, 11.02], [6.97, 10.67, 5.49], [0.44, 3.16, 2.39], [4.56, 6.44, 5.14], [7.3, 4.0, 1.28], [9.37, 11.38, 2.36], [9.49, 11.59, 5.13], [6.09, 7.78, 0.53], [8.02, 6.34, 0.96], [6.82, 3.85, 10.36], [4.62, 3.56, 1.2], [5.33, 1.91, 9.6], [1.91, 8.64, 5.66], [10.83, 3.97, 7.03], [3.63, 4.96, 7.51], [0.98, 7.44, 10.45], [0.95, 6.59, 1.32], [0.66, 7.93, 7.88], [4.16, 1.42, 0.03], [7.96, 3.47, 3.64], [4.81, 0.36, 4.64], [5.67, 5.38, 0.02], [4.91, 5.96, 9.37], [2.23, 6.09, 4.96], [2.6, 9.32, 10.2], [8.84, 1.99, 1.67], [9.27, 4.49, 11.05], [9.18, 8.09, 8.36], [10.72, 2.51, 0.29], [6.4, 8.05, 4.34], [0.47, 0.26, 8.61], [7.75, 1.77, 9.16], [0.14, 5.54, 3.37], [1.04, 1.83, 10.61]], "Zr": [[5.87, 0.46, 7.41], [8.02, 8.84, 2.27], [0.21, 0.58, 1.77], [8.67, 2.45, 6.23], [2.51, 10.54, 3.53], [6.69, 1.7, 0.16], [11.27, 6.91, 5.62], [7.32, 0.72, 3.55], [9.47, 0.13, 11.25], [4.61, 10.0, 0.41], [10.88, 5.83, 8.9], [7.49, 6.44, 9.89], [3.7, 7.96, 2.98], [0.61, 4.58, 11.37], [10.98, 9.69, 3.62], [0.89, 3.41, 5.04], [10.27, 7.22, 11.51], [1.51, 3.09, 8.18], [1.35, 9.15, 1.01], [2.97, 1.82, 3.15], [6.18, 7.21, 7.0], [3.06, 0.35, 9.56], [8.99, 11.34, 8.04], [10.46, 2.27, 9.22], [9.89, 4.5, 1.95], [8.63, 6.41, 3.98], [3.95, 3.79, 5.19], [3.7, 3.82, 10.39], [8.83, 8.87, 5.82], [4.53, 9.56, 5.79], [3.45, 6.9, 11.66], [5.79, 5.8, 2.72], [7.92, 9.34, 10.61], [11.07, 9.56, 9.59], [3.26, 7.6, 7.99], [6.12, 3.96, 7.81], [2.7, 4.91, 2.47], [11.61, 10.36, 6.47], [8.64, 5.74, 6.81], [2.56, 0.62, 6.21]]}}, "density": {"method": "The volume that VASP's r²SCAN gave after the learned potential's quench.", "known_error": "Against 31 measured amorphous metals it was 3% high on average, and its root-mean-square error in a change was 9%.", "g_per_cm3": 7.62}, "resistivity": {"method": "Calculated by the Kubo–Greenwood formula, in r²SCAN without spin, by our plane-wave PAW DFT code, at 500 eV on a shifted 3×3×3 mesh. The formula's delta function is broadened to a half-width of 0.1 eV at 1/e of its height. The conductivity is averaged over the axes. The structure is VASP's relaxed one, with no thermal motion, so the temperature enters only by the Fermi function. Spin–orbit coupling, localisation beyond the cell, and a real sample's impurities, voids and surfaces are left out.", "known_error": "It narrowly missed our bar on 93 measured amorphous metals with under 40% of Mn, Fe and Co. It was about 10% low on average, and the root-mean-square error of the logarithm was 26% (32% among films), against 53% for one constant. By a split made afterwards, the 71 that are based on transition metals give 21% against 28%, with 83% of clearly different pairs in the right order, where our bar is 85%. All ten that measure over 300 µΩ cm came out at 0.4 to 0.7 of that. Only one of the 93 held nitrogen, and none was a boride or phosphide of an early transition metal.", "cautions": ["Some of these results are doubtful; see the notes after them."], "at_300_k_microohm_cm": 186.0, "at_other_broadenings_microohm_cm": {"0.05 eV": 197.0, "0.2 eV": 178.0, "0.4 eV": 169.0}, "notes_on_the_results": {"cautions": ["In this cell, the program found no broadening at which the conductivity is level at 300 K.", "Among the checked alloys that were calculated at 100 to 200 µΩ cm, one constant did as well as this method (22%), so a small difference from another such alloy may not be real."]}}, "density_of_states": {"method": "Our sums over the same levels, in r²SCAN without spin, by our plane-wave PAW DFT code, each broadened by exp(−x²/s²) with s = 0.15 eV, and counting both spins.", "known_error": "It wasn't checked against measurements. A measured Sommerfeld coefficient is larger than the bare one, by the electrons' coupling to vibrations and spins.", "at_the_fermi_level_per_ev_and_atom": 0.69}, "run_times": ["r²SCAN ground state and Kubo–Greenwood sums in our DFT code (98 atoms): 302 s on 16 vCPUs (AMD EPYC)."]}